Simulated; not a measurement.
{"formula": "RbLiPuTe3", "space_group": "Cmcm", "property": "effective masses", "method": {"name": "r²SCAN+rVV10 without spin–orbit coupling or phonons, as the bare bands' conductivity masses, averaged over each edge's carriers at 300 K", "program": "The DFT code and BoltzTraP2 26.3.1", "known_error": "We have no test on magnets or on bands as narrow as its electrons', whose masses depend strongly on the functional, and whose real carriers often hop as small polarons."}, "notes": ["A carrier's mass is the harmonic mean over directions.", "The distance to the next band is the least at one k-point, among the states within 0.1 eV of the edge.", "The moments are held in their order, which a real crystal may have lost at 300 K. Another order, even of nearly the same energy, can halve or double a heavy mass.", "Values are capped at 50 mₑ. A heavier mass is only rough, and the interpolation's noise can make it far too light.", "In reality an actinide's 5f bands are much changed by spin–orbit coupling and by correlation, which are left out, so the figures for any edge that is made of them are only a rough guide.", "The remaining notes are on the crystal's structure and ground state.", "A partly filled 5f shell has several states in r²SCAN, and a calculation can end in one that is up to 0.1 eV per atom above the lowest, with another gap and another ranking of the magnetic orders.", "The ground state's band edges weren't searched for again with spin–orbit coupling, so its gap with that may be too wide. The ground state's two gaps alone don't show whether spin–orbit coupling has inverted the bands.", "r²SCAN+rVV10 can choose the wrong magnetic order, or give one to a crystal that really has none."], "caution": "Some of these results are doubtful; see the notes after them.", "structure": {"cell": {"a": 4.554, "b": 15.359, "c": 11.657}, "sites": [["Rb", "4c", 0, 0.2539, 0.25], ["Li", "4c", 0, 0.5385, 0.25], ["Pu", "4a", 0, 0, 0], ["Te", "4c", 0, 0.9392, 0.25], ["Te", "8f", 0, 0.3713, 0.5478]], "relaxed_in": "r²SCAN+rVV10", "starting_structure": "a calculated one from the Open Quantum Materials Database"}, "values": {"electron_mass_mₑ": 3.8, "electron_masses_by_direction_mₑ": {"along c": 1.8, "along a": 4.6, "along b": "over 50"}, "electron_density_of_states_mass_mₑ": 7.1, "effective_density_of_conduction_states_at_300_K_per_cm3": 4.8e+20, "distance_to_the_next_conduction_band_of_its_spin_eV": 0.0, "hole_mass_mₑ": 2.0, "hole_masses_by_direction_mₑ": {"along c": 0.87, "along a": 3.2, "along b": 24}, "hole_density_of_states_mass_mₑ": 2.8, "effective_density_of_valence_states_at_300_K_per_cm3": 1.2e+20, "distance_to_the_next_valence_band_of_its_spin_eV": 0.01}, "ground_state": {"method": "r²SCAN+rVV10", "program": "dft", "energy_above_hull_meV_per_atom": 49, "magnetic_order": "antiferromagnetic"}, "notes_on_the_results": {"notes": ["Spin–orbit coupling, which is left out, takes much of r²SCAN+rVV10's gap, so the real masses may be far from these, and even several times lighter.", "Electrons: 1.79 mₑ along c, 4.57 along a and over 480 along b, with a harmonic mean of 3.84. Their density-of-states mass, with all bands and valleys, is 7.11 mₑ. At the edge's own wavevector, the next band of its spin lies 0.07 eV higher. Among the states within 0.1 eV of the edge, that vertical distance falls to zero.", "HSE06 leaves no gap, so the real crystal may be a semimetal without these band edges.", "The magnetic cell is twice as large as the crystal's primitive cell. That folds the bands, so the next band can be the same one, brought from another wavevector.", "The remaining notes are on the crystal's structure and ground state.", "The ground state's moments on plutonium are the spins alone, without the orbital moments that spin–orbit coupling brings. The real moments on plutonium, and their order, may be quite different, or they may vanish.", "In r²SCAN+rVV10, a gap as narrow as this crystal's is often half the real one, or less."]}, "run_times": {"this_property": ["r²SCAN+rVV10 single point with band energies, 7 runs (24 atoms, 60 k-points, spin-polarised): from 2.4 min (bands at 1 k-point) to 13 min (bands at 320 k-points) on 16 vCPUs (Intel Xeon), summing to 56 min.", "BoltzTraP2, band interpolation and Boltzmann transport (24 atoms, 30 bands, 449 irreducible k-points): 13 s on 4 vCPUs (AMD EPYC).", "Together these used 15 vCPU-hours."]}}